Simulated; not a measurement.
{"formula": "Fr2NaPmCl6", "space_group": "Fm-3m", "property": "refractive index and optical absorption", "method": {"name": "r²SCAN+rVV10 by independent particles, moved to HSE06's gap, without excitons, local fields, phonons or spin–orbit coupling", "program": "our DFT code", "known_error": "We have no test with 4f electrons held in the core, and in our tests on 54 other crystals with direct gaps over 1.2 eV, it missed the refractive index measured below the gap by 3% on average."}, "notes": ["The 4f electrons of Pm are held in the core, so every transition from or to them is missing, and the real crystal can absorb light below these onsets.", "The onsets rest on HSE06's gap, which is too narrow in such halides, and leave out excitons, which lower a real edge and so take back part of that error. In our tests on five, that gap lay from 1.5 eV under the measured edge of absorption to 0.3 above it.", "The remaining notes are on the crystal's structure and ground state.", "Nearly all the compounds of Fr from which the hull is built are copies of like elements' compounds, so a missing competing phase is likelier than usual.", "Pm is calculated as trivalent, with its 4f electrons held in the core, so their moment and levels are left out. Its PAW file is pslibrary's, regenerated with an added f projector that was set by agreement with VASP.", "The gap in r²SCAN+rVV10 is usually too narrow, but the 4f levels that are left out, above all Pr's and Tb's, can really lie inside a wide gap, and make the real one narrower still.", "The ground state's values with spin–orbit coupling are our DFT code's without it, plus the changes that VASP finds in r²SCAN, since our DFT code can't add it with our PAW files that hold 4f electrons in the core."], "caution": "Some of these results are doubtful; see the notes after them.", "values": {"refractive_index_at_long_wavelengths": 1.7, "electronic_permittivity": 2.89, "refractive_index_at_589_nm": 1.72, "abbe_number": 44, "onset_of_direct_absorption_at_1_per_μm_eV": 6.49, "onset_above_band_gap_eV": 0.12, "onset_of_direct_absorption_at_10_per_μm_eV": 6.63, "direct_absorption_at_589_nm_per_μm": 0, "efficiency_of_an_ideal_solar_cell_0.5_μm_thick_by_direct_absorption_percent": 0.0}, "structure": {"cell": {"a": 10.828}, "sites": [["Fr", "8c", 0.25, 0.25, 0.25], ["Na", "4a", 0, 0, 0], ["Pm", "4b", 0.5, 0.5, 0.5], ["Cl", "24e", 0.2508, 0, 0]], "relaxed_in": "r²SCAN+rVV10", "starting_structure": "a guess, made by putting other elements into another crystal's structure, with its cell estimated from like compounds, by learned potentials and a fit to DFT's volumes"}, "ground_state": {"method": "r²SCAN+rVV10", "program": "our DFT code", "energy_above_hull_meV_per_atom": 0, "magnetic_order_without_4f_moments": "none"}, "notes_on_the_results": {"notes": ["Every transition is moved up by 0.88 eV, which makes the least direct gap 6.36 eV, as in HSE06. That is also its band gap.", "The transition across r²SCAN+rVV10's least direct gap, at Γ, is forbidden or nearly so: its Kane energy 2|p|²/m is under 0.01 eV. The first transition at that point whose mean Kane energy is 1 eV or more lies 0.14 eV higher.", "Up to 13 eV, the mean ε₂, smoothed by 0.1 eV, has peaks of 4.2 at 7.0 eV and 4.9 at 9.6 eV.", "Spin–orbit coupling, which is left out, narrows the least direct gap by an estimated 0.07 eV, and may move the onsets by as much."]}, "run_times": {"this_property": ["Our DFT code, HSE06 single point with band energies (10 atoms, 16 k-points, bands at 2 k-points): 66 s on 16 vCPUs (Intel Xeon).", "Our DFT code, r²SCAN+rVV10 single point with independent-particle optics, 2 runs (10 atoms, 4×4×4 k-mesh): 39 s (1 k-point for the optics, 36 empty bands) and 4.2 min (61 empty bands, k·p interpolation between the k-points) on 4 vCPUs (Intel Xeon).", "Together these used 37 vCPU-minutes."]}}